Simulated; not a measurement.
{"property": "XPS core-level shifts at a defect", "host": "zinc-blende CdTe", "formula": "CdTe", "space_group": "F-43m", "defect": "Cl on a site of Te next to an interstitial H", "symbol": "Cl_Te–H_i(0)", "charge": 0, "series": ["Core-level shifts of Cl in zinc-blende CdTe", "Core-level shifts of the host's atoms around a guest on a site of Te next to an interstitial H in zinc-blende CdTe"], "method": "Every value is calculated by DFT, and not measured, in the plane-wave PAW program VASP 6.6.1. The cell has 216 sites, on a lattice from r²SCAN in our DFT code, with one mean-value k-point, a cutoff of 320 eV and the PAW files Cd, Cl_GW, H and Te_GW. The start is the lowest state of this charge in an earlier search of many sites, shapes and spins, in r²SCAN and HSE06. Its relaxation is in the meta-GGA r²SCAN, as a closed shell. That state's bonds, charges and core levels are used to choose at most three atoms, within 5.5 Å of the defect. On that structure, r²SCAN, the screened hybrid HSE06 and the GGA PBEsol give each one's binding energy as the difference of two total energies (ΔSCF), without and with a whole core hole. Its electron leaves the cell, the valence electrons relax, and the atoms and the other core electrons are held. The hole has no spin, and there is no spin–orbit coupling. Such an energy holds a constant of the PAW file, so only its shift is given, from a reference in the same supercell. Our own code aligns each cell with the perfect one by its far atoms' core levels, and takes out the potential of a charged defect's images, as Kumagai and Oba's point charges (Phys. Rev. B 89, 195205) in the crystal's calculated static permittivity. Bader charges are from critic2, with the smooth valence density summed in the whole density's basins, so they can differ from all-electron ones. The warm-ups start from neutral atoms' density, which in a charged cell draws a harmless warning from VASP's mixer (BRMIX).", "definitions": "A positive shift is to a higher binding energy. It's that between two peaks of one sample, with one Fermi level, in the limit of few defects. A defect that moves the Fermi level also moves all the peaks together, which isn't counted. A charged defect's own potential is counted, with no screening by free carriers or by a nearby defect of the other sign. The initial-state part is from the Kohn–Sham core level in the ground state, and the screening part is the rest, which is negative where the electrons screen the hole better than at the reference. The final state is the one that an SCF with a closed shell reached, and there are no satellites, widths or intensities. Few atoms lie beside a dilute defect, so a shift doesn't show that its peak could be seen. A small v is a vacancy.", "lab_check": "This method missed its lab check, whose mark was a mean miss of 25%. On 36 shifts of a host's atom with one or two known bonds changed, r²SCAN's mean miss was 0.63 eV, or 56% of the measured shifts' mean size (59% in HSE06 and 52% in PBEsol). Of the 34 that were measured at 0.3 eV or more, it gave 33 the right sign and 1 almost no shift, but it gave the smaller shift of Si–H in silicon the wrong sign. All are lines of O, C, Si, Ge or As, so no metal's line was checked, and none was measured at a lone defect in a bulk crystal. They are of the same bond at a surface, at an interface or in a film, where its strain, screening and charge differ. Our shift was too large in 13 of the 14 where our defect was charged (mostly O–H), and too small in 15 of the 22 where it was neutral. On 6 shifts between two forms of a guest, mostly in heavily doped or implanted samples, r²SCAN's mean miss was 2.55 eV (89%), with every sign right. Most of that miss is from two shifts in SiO₂ between forms of opposite charge, which it made about 2.5 times too large.", "known_error": "In our tests in r²SCAN, a cell about twice as large moved 35 shifts at 16 charged defects by a mean 0.02 eV (1.5% of their mean size) and at most 0.08, and 12 shifts at 6 neutral ones by a mean 0.04 eV (6%) and at most 0.15, at a deep defect in silicon. A cutoff of 600 eV with harder PAW files for the light elements moved 20 shifts by a mean 0.01 eV (0.7%). Like atoms' core levels in the perfect cells differ by up to 0.04 eV, and mostly by under 0.01, so a shift of under 0.1 eV means little. Searching 61 defects again, with three times the random moves, found a lower state at 7 of their 183 stable charges (4%).", "notes": ["H has no core level."], "lines": [{"line": "Cl 2p", "atom": "Cl2", "which": "the defect's own Cl", "neighbours_in_r²SCAN": "3 Cd at 2.62 to 3.22 Å", "Bader_charge_in_r²SCAN_e": -0.69, "against": "the line of Cl_Te(+1) in the same crystal", "shift_eV": {"r²SCAN": -0.75, "HSE06": -0.77, "PBEsol": -0.69}, "agreement_between_methods": "The three methods agree on the sign. They span 0.08 eV, or 11% of their mean size.", "parts_in_r²SCAN_eV": {"initial_state": -0.92, "screening": 0.17}, "alignment_and_images_included_in_r²SCAN_eV": -0.18, "reference_sites_in_r²SCAN": [{"neighbours": "4 Cd at 2.91 to 2.95 Å", "Bader_charge_e": -0.7}]}, {"line": "Cd 3d", "atom": "Cd3", "which": "the Cd whose bonds the defect changes most, or one of several such, which is on or near a site of its own, 1.9 Å from the nearest part of the defect", "neighbours_in_r²SCAN": "1 H at 1.87 Å, 3 Te at 2.84 to 2.97 Å and 1 Cl at 3.50 Å", "Bader_charge_in_r²SCAN_e": 0.68, "against": "the line of Cd in the perfect crystal", "shift_eV": {"r²SCAN": -0.04, "HSE06": -0.01, "PBEsol": -0.03}, "agreement_between_methods": "The three methods agree that it's within 0.1 eV of zero. They span 0.03 eV.", "parts_in_r²SCAN_eV": {"initial_state": -0.07, "screening": 0.03}, "alignment_and_images_included_in_r²SCAN_eV": -0.02, "reference_sites_in_r²SCAN": [{"neighbours": "4 Te at 2.84 Å", "Bader_charge_e": 0.6}]}, {"line": "Te 3d", "atom": "Te18", "which": "of the Te at and around the defect, the one with the largest initial-state shift, which is on or near a site of its own, 4.6 Å from the nearest part of the defect", "neighbours_in_r²SCAN": "4 Cd at 2.84 to 2.86 Å", "Bader_charge_in_r²SCAN_e": -0.6, "against": "the line of Te in the perfect crystal", "shift_eV": {"r²SCAN": 0.09, "HSE06": 0.09, "PBEsol": 0.07}, "agreement_between_methods": "The three methods agree that it's within 0.1 eV of zero. They span 0.02 eV.", "parts_in_r²SCAN_eV": {"initial_state": 0.09, "screening": 0.0}, "alignment_and_images_included_in_r²SCAN_eV": -0.02, "reference_sites_in_r²SCAN": [{"neighbours": "4 Cd at 2.84 Å", "Bader_charge_e": -0.6}]}], "structure_in_r²SCAN": {"shape": "One H lies between the sites, with 2 Cd at 1.87 to 1.89 Å. One Cl lies 0.94 Å from a 4-fold site of Te, with 3 Cd at 2.62 to 3.22 Å and 1 H at 2.81 Å. Those two atoms are 2.81 Å apart.", "largest_force_eV_per_Å": 0.03, "triplet_above_the_closed_shell_at_this_structure_and_k_point_eV": 1.67, "nearest_and_most_shifted_atoms": {"columns": "atom, x, y and z (Å from the defect's middle), Bader charge (e), and initial-state shift (eV; Cd 3d, Cl 2p and Te 3d) from its own site in the perfect crystal, or for one of the defect's own atoms from its reference", "rows": ["H1 -1.401 0.069 0.071 -0.36 –", "Cl2 1.402 -0.069 -0.070 -0.69 -0.92", "Cd3 -1.422 1.394 1.391 +0.68 -0.07", "Cd4 -1.342 -1.263 -1.266 +0.71 -0.06", "Cd5 2.387 1.734 -1.690 +0.70 +0.02", "Cd6 2.388 -1.689 1.732 +0.70 +0.02", "Te7 -2.887 -0.011 3.373 -0.60 -0.08", "Te8 -2.885 3.377 -0.015 -0.60 -0.08", "Te9 -2.856 -3.266 0.085 -0.60 -0.07", "Te10 -2.854 0.088 -3.269 -0.60 -0.07", "Cd11 -4.509 -1.645 1.720 +0.59 -0.06", "Cd12 -4.507 1.725 -1.651 +0.59 -0.06", "Te13 3.852 0.000 -3.321 -0.58 -0.02", "Te14 3.854 -3.319 -0.003 -0.58 -0.02", "Te15 3.827 0.069 3.362 -0.59 +0.01", "Te16 3.826 3.365 0.066 -0.59 +0.01", "Te17 0.337 3.089 3.085 -0.60 +0.07", "Te18 0.500 -3.173 3.247 -0.60 +0.09", "Te19 0.502 3.250 -3.176 -0.60 +0.09"]}, "references": {"Cl_Te(+1)": "One Cl lies on a 4-fold site of Te, with 4 Cd at 2.91 to 2.95 Å."}, "primitive_cell_Å": ["3.2787 -3.2787 0.0000", "-3.2787 0.0000 -3.2787", "3.2787 3.2787 0.0000"], "supercell_matrix": [[-3, -6, -3], [-3, 0, 3], [-3, 0, -3]], "nearest_image_Å": 19.7}, "run_times": ["r²SCAN relaxation in VASP, with core levels and a triplet's single point, 2 runs (216 to 217 atoms): 2,216 to 4,517 s each on 16 vCPUs (AMD EPYC).", "r²SCAN relaxation of the perfect cell in VASP, with core levels (216 atoms): 1,719 s on 16 vCPUs (AMD EPYC).", "r²SCAN single point in VASP, and its Bader charges in critic2, 3 runs (216 to 217 atoms): 1,118 to 2,111 s each on 16 vCPUs (AMD EPYC).", "r²SCAN single points without a core hole and with each, in VASP, from a semilocal warm-up, 4 runs (216 to 217 atoms): 1,744 to 4,147 s each on 16 vCPUs (AMD EPYC, Intel Xeon).", "HSE06 single point without a core hole, in VASP, from a semilocal warm-up, 3 runs (216 to 217 atoms): 5,432 to 8,183 s each on 16 vCPUs (AMD EPYC, Intel Xeon).", "HSE06 single point with a core hole, in VASP, from a semilocal warm-up, 6 runs (216 to 217 atoms): 4,794 to 8,454 s each on 16 vCPUs (AMD EPYC, Intel Xeon).", "PBEsol single points without a core hole and with each, in VASP, from a semilocal warm-up, 4 runs (216 to 217 atoms): 1,318 to 2,348 s each on 16 vCPUs (AMD EPYC, Intel Xeon).", "PBEsol single point without a core hole, in VASP, from a semilocal warm-up (216 atoms): 646 s on 16 vCPUs (Intel Xeon)."]}